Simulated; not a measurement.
{"material": "amorphous SiO₂/largely crystalline HfO₂ with an oxide layer of 75% Sc and 25% Bi", "family": "dipole layers between amorphous silica and largely crystalline hafnia", "design": {"dopant": "Bi", "codopant": "Sc", "share": 75}, "added_cations_1e14_per_cm2": {"Bi": 1.81, "Sc": 5.44}, "method": "Learned potentials made this structure. NEP89 quenched the two films, and PET-MAD relaxed them, and then, with every mass set to 25 u, melted the middle of the stack at 5000 K, held it at 3200 K for 4.5 ps, cooled it to 1400 K in 9 ps and then to 100 K, and relaxed it. r²SCAN at 500 eV (PAW, Γ point, dipole correction) then relaxed it for up to 12 steps, towards 0.12 eV/Å. Atoms tagged 0 stayed where the potentials put them, and those tagged 2 moved as one body. The undoped stacks' and crystalline oxides' values were calculated beforehand in the DFT code, with the same PAW files. A threshold shift is the vacuum step of a blank, which is the same stack with a layer of HfO₂, less this stack's.", "check_against_measurements": "This method missed its check: for six elements, differences between mean shifts were 0.32 V off, where 0.25 was allowed and predicting no change gives 0.44. That supports a large change's direction, and not its size. The other quantities are unchecked. No measured shift was compared for Bi. Measured with Sc alone, in other stacks: −0.05 V for a whole film of its oxide, with fixed charge taken out (Adachi et al., ECS Transactions 11(4), 157, 2007).", "limits": "There is no silicon channel, gate metal or fixed charge, and the layer was put at the interface by hand. The potentials have no explicit long-range electrostatics. PET-MAD's energies favour large dipoles more than r²SCAN's do, so it probably exaggerates differences between layers. The slab's free faces can set its gap. The melt's height is fixed by an assumed volume for each oxide, which the added thickness mostly repeats.", "note": "This is one small glass. Its step scatters from glass to glass by 0.6 to 1.2 V, depending on the layer, so only the mean of many is a prediction. A state's shares are as the DFT code divides it among the atoms, and another division would give other shares.", "zero_of_the_shifts": "The blank only adds HfO₂ to HfO₂, which should shift nothing, yet its vacuum step lies 0.26 ± 0.05 V from that of the stack with no layer, for an unknown cause. So the zero of these shifts is unsure by about that much, and those from the blank were mostly more negative than the measured ones.", "threshold_shift_of_all_cells_V": {"mean": -0.292, "standard_error": 0.066, "cells": 126, "mean_from_the_stack_with_no_layer": -0.022}, "r2SCAN": {"vacuum_step_hafnia_less_silica_eV": -0.409, "slab_gap_eV": 2.799, "highest_filled_state_shares": {"O": 0.95, "Si": 0.0, "Hf": 0.05, "Sc": 0.0, "Bi": 0.0}, "lowest_empty_state_shares": {"O": 0.4, "Si": 0.01, "Hf": 0.02, "Sc": 0.04, "Bi": 0.53}, "threshold_shift_V": -0.681, "largest_force_left_eV_per_angstrom": 0.515, "dopants": {"Bi": {"effective_coordination_number": 3.05, "oxygen_bond_angstrom": 2.143, "share_of_its_oxygens_on_Si": 0.0, "share_of_its_oxygens_on_Hf": 0.83}, "Sc": {"effective_coordination_number": 4.6, "oxygen_bond_angstrom": 2.041, "share_of_its_oxygens_on_Si": 0.35, "share_of_its_oxygens_on_Hf": 0.6}}, "Si_O_Si_bridges": 44, "oxygens_on_one_Si": 8, "O_O_bonds": 0}, "structure_from_the_learned_potentials": {"cell_angstrom": [10.5, 10.5, 29.0], "elements": "O O O Si O O Si Si O O O O O O Si O O Si Si O O O Si O O Si Si Si Si O O O Si Si O O O O O O O O O Si O Si O O O O O O Si Si Si O Si O Si O Si O O Si O Si Si O O O O O O O Hf Hf O O O Hf O O O Hf O Hf Hf O O O O Hf O Hf O O Hf O Hf O Hf O O Hf O Hf O O O O O O Hf O O O O Hf Hf Hf O O O O O Hf O Hf O O O Hf Hf Hf O O Hf O Hf O O O O O Sc O Sc O Sc O O O Sc Bi O Sc O Sc O O O O O Bi", "tags": "01010100010011000111100111110000001010000111001100110011100000001111001121211112211112222111111121111222212212222111221122211112121121122122112111111111111111111111", "positions_angstrom": [[1.491, 1.993, 8.771], [2.009, 4.195, 10.22], [9.067, 2.102, 5.265], [5.068, 0.828, 12.853], [9.126, 8.83, 7.422], [3.436, 9.568, 15.397], [10.117, 4.784, 8.146], [3.852, 3.66, 6.434], [1.049, 8.034, 7.489], [5.124, 8.519, 10.125], [8.272, 7.332, 5.422], [5.706, 0.946, 7.992], [7.531, 2.28, 9.5], [0.319, 10.108, 9.011], [5.2, 6.271, 7.048], [8.322, 10.027, 5.227], [3.523, 3.583, 7.994], [0.672, 0.982, 9.794], [2.051, 4.437, 11.867], [0.982, 3.492, 12.587], [7.581, 8.396, 11.369], [2.605, 4.09, 5.521], [10.39, 8.672, 8.425], [1.426, 0.49, 11.146], [6.917, 5.133, 13.357], [8.84, 2.988, 10.211], [6.349, 9.272, 10.816], [7.281, 4.802, 11.819], [1.323, 4.971, 5.896], [8.034, 4.657, 5.618], [4.728, 7.453, 6.042], [4.507, 6.543, 8.496], [7.152, 0.854, 8.743], [3.943, 8.838, 6.338], [2.604, 7.741, 10.012], [4.949, 4.838, 6.344], [9.695, 4.325, 9.653], [9.481, 3.463, 7.442], [6.614, 1.457, 5.546], [8.233, 0.871, 7.524], [0.058, 4.29, 5.156], [7.168, 10.141, 9.739], [3.602, 4.08, 12.299], [3.928, 7.913, 9.166], [1.112, 4.947, 7.524], [1.286, 8.006, 5.877], [9.87, 1.751, 10.331], [3.964, 2.539, 10.222], [4.82, 10.1, 5.912], [6.773, 6.34, 7.309], [5.891, 4.451, 11.004], [9.894, 7.748, 9.754], [9.26, 3.594, 5.825], [5.319, 1.043, 6.401], [2.711, 3.064, 9.276], [2.373, 5.491, 17.859], [4.744, 3.366, 11.402], [9.29, 6.03, 7.507], [9.034, 8.709, 5.798], [0.013, 8.662, 5.148], [8.076, 6.075, 6.426], [2.578, 8.879, 5.488], [1.52, 6.485, 5.399], [8.101, 0.973, 5.901], [5.897, 10.122, 12.126], [2.018, 0.123, 12.612], [8.821, 7.421, 11.027], [3.509, 0.704, 12.592], [3.565, 8.89, 7.917], [4.25, 2.17, 6.005], [5.544, 2.273, 12.321], [8.313, 10.271, 14.636], [6.873, 5.358, 23.145], [6.856, 3.692, 19.756], [4.16, 5.595, 23.245], [5.99, 8.771, 18.317], [9.484, 2.338, 15.343], [0.117, 7.314, 19.2], [8.742, 5.56, 18.694], [4.277, 1.692, 23.284], [8.184, 0.244, 23.287], [2.256, 1.149, 16.945], [5.187, 7.836, 14.099], [8.712, 7.492, 19.78], [4.268, 10.068, 18.292], [6.942, 7.286, 22.459], [1.378, 3.551, 21.676], [5.239, 7.308, 23.678], [10.458, 3.476, 23.264], [4.356, 7.587, 18.748], [1.241, 0.745, 13.912], [0.738, 1.377, 18.332], [4.567, 2.674, 16.17], [2.86, 8.89, 19.185], [8.18, 1.446, 20.971], [6.363, 7.104, 16.896], [9.535, 9.066, 23.08], [2.422, 7.088, 20.288], [0.311, 5.277, 18.414], [4.889, 4.771, 18.186], [7.42, 1.779, 19.137], [8.001, 8.044, 23.852], [8.288, 6.168, 21.314], [9.151, 5.095, 22.839], [5.668, 1.942, 21.852], [3.429, 4.373, 16.501], [2.691, 2.102, 22.203], [4.871, 5.382, 21.43], [1.525, 0.064, 19.63], [2.306, 5.008, 22.682], [2.955, 10.484, 23.444], [8.46, 8.999, 21.37], [6.362, 3.864, 21.697], [7.744, 7.7, 14.541], [2.512, 4.134, 20.134], [8.528, 8.634, 18.092], [10.234, 6.755, 23.325], [4.15, 8.922, 22.914], [6.796, 5.504, 18.129], [8.719, 0.885, 16.299], [4.608, 3.643, 23.759], [5.468, 0.003, 23.405], [7.996, 3.282, 22.743], [9.158, 1.414, 18.368], [3.292, 9.531, 21.131], [3.618, 5.633, 19.512], [6.743, 7.125, 19.438], [9.362, 1.787, 22.622], [10.405, 10.479, 16.922], [0.183, 0.338, 23.232], [6.968, 4.727, 16.205], [6.349, 6.305, 14.98], [6.804, 0.102, 21.779], [10.358, 8.139, 17.236], [2.039, 8.994, 12.762], [2.854, 7.336, 23.14], [1.664, 0.206, 21.711], [7.036, 1.874, 17.031], [1.27, 6.813, 21.933], [5.775, 8.756, 21.511], [0.32, 1.843, 21.102], [0.091, 5.155, 21.194], [0.812, 8.782, 22.048], [6.584, 0.01, 19.545], [0.721, 2.774, 14.378], [5.458, 0.691, 14.41], [1.338, 7.639, 11.436], [1.833, 5.992, 12.25], [6.449, 9.383, 14.721], [10.464, 6.239, 16.752], [4.336, 5.677, 15.316], [1.925, 3.828, 15.424], [4.337, 0.544, 16.544], [6.461, 2.914, 15.208], [9.872, 7.711, 12.228], [9.334, 8.635, 13.975], [8.099, 5.991, 11.033], [1.557, 10.157, 15.76], [6.168, 9.83, 16.578], [0.545, 3.324, 18.302], [0.29, 8.555, 15.213], [1.751, 8.728, 17.485], [8.278, 3.516, 11.647], [3.178, 7.587, 14.566]]}, "structure_after_r2SCAN": {"cell_angstrom": [10.5, 10.5, 29.0], "elements": "O O O Si O O Si Si O O O O O O Si O O Si Si O O O Si O O Si Si Si Si O O O Si Si O O O O O O O O O Si O Si O O O O O O Si Si Si O Si O Si O Si O O Si O Si Si O O O O O O O Hf Hf O O O Hf O O O Hf O Hf Hf O O O O Hf O Hf O O Hf O Hf O Hf O O Hf O Hf O O O O O O Hf O O O O Hf Hf Hf O O O O O Hf O Hf O O O Hf Hf Hf O O Hf O Hf O O O O O Sc O Sc O Sc O O O Sc Bi O Sc O Sc O O O O O Bi", "tags": "01010100010011000111100111110000001010000111001100110011100000001111001121211112211112222111111121111222212212222111221122211112121121122122112111111111111111111111", "positions_angstrom": [[1.491, 1.993, 8.771], [2.087, 4.136, 10.273], [9.067, 2.102, 5.265], [5.081, 0.448, 12.814], [9.126, 8.83, 7.422], [3.671, 9.225, 15.295], [10.117, 4.784, 8.146], [3.852, 3.66, 6.434], [1.049, 8.034, 7.489], [5.28, 8.47, 10.024], [8.272, 7.332, 5.422], [5.706, 0.946, 7.992], [7.535, 2.307, 9.434], [0.345, 10.068, 9.069], [5.2, 6.271, 7.048], [8.322, 10.027, 5.227], [3.523, 3.583, 7.994], [0.7, 0.978, 9.787], [2.137, 4.292, 11.941], [0.948, 3.498, 12.637], [7.812, 8.3, 11.236], [2.605, 4.09, 5.521], [10.39, 8.672, 8.425], [1.544, 0.681, 11.12], [6.953, 4.956, 13.231], [8.866, 2.953, 10.158], [6.52, 9.141, 10.769], [7.212, 4.651, 11.689], [1.323, 4.971, 5.896], [8.034, 4.657, 5.618], [4.728, 7.453, 6.042], [4.507, 6.543, 8.496], [7.152, 0.854, 8.743], [3.943, 8.838, 6.338], [2.71, 7.79, 10.085], [4.949, 4.838, 6.344], [9.75, 4.312, 9.654], [9.481, 3.463, 7.442], [6.614, 1.457, 5.546], [8.233, 0.871, 7.524], [0.058, 4.29, 5.156], [7.227, 10.183, 9.777], [3.6, 3.68, 12.367], [3.987, 7.928, 9.17], [1.112, 4.947, 7.524], [1.286, 8.006, 5.877], [9.853, 1.694, 10.272], [3.94, 2.351, 10.141], [4.82, 10.1, 5.912], [6.773, 6.34, 7.309], [5.816, 4.182, 10.976], [9.951, 7.634, 9.686], [9.26, 3.594, 5.825], [5.319, 1.043, 6.401], [2.723, 3.017, 9.27], [2.675, 5.237, 17.718], [4.72, 3.058, 11.383], [9.29, 6.03, 7.507], [9.034, 8.709, 5.798], [0.013, 8.662, 5.148], [8.076, 6.075, 6.426], [2.578, 8.879, 5.488], [1.52, 6.485, 5.399], [8.101, 0.973, 5.901], [6.072, 9.809, 12.177], [1.972, -0.03, 12.498], [8.847, 7.124, 10.893], [3.581, 0.027, 12.481], [3.565, 8.89, 7.917], [4.25, 2.17, 6.005], [5.495, 1.876, 12.184], [8.648, 9.96, 14.408], [7.148, 5.058, 22.986], [7.145, 3.413, 19.602], [4.436, 5.296, 23.086], [6.322, 8.467, 18.13], [9.587, 1.992, 15.293], [0.412, 7.014, 19.107], [9.052, 5.244, 18.577], [4.553, 1.393, 23.125], [8.46, -0.056, 23.128], [2.526, 0.813, 16.813], [5.465, 7.567, 14.034], [9.011, 7.206, 19.648], [4.606, 9.736, 18.084], [7.218, 6.986, 22.299], [1.654, 3.252, 21.517], [5.514, 7.008, 23.519], [10.734, 3.176, 23.105], [4.659, 7.286, 18.583], [1.464, 0.649, 13.875], [0.966, 1.028, 18.186], [4.849, 2.401, 16.076], [3.172, 8.608, 19.025], [8.446, 1.16, 20.822], [6.665, 6.824, 16.801], [9.81, 8.766, 22.921], [2.725, 6.833, 20.144], [0.647, 4.923, 18.391], [5.183, 4.463, 18.079], [7.683, 1.474, 19.002], [8.277, 7.744, 23.692], [8.563, 5.869, 21.155], [9.426, 4.795, 22.68], [5.943, 1.642, 21.692], [3.697, 4.068, 16.417], [2.967, 1.802, 22.044], [5.146, 5.083, 21.271], [1.799, -0.255, 19.467], [2.582, 4.708, 22.523], [3.231, 10.185, 23.285], [8.735, 8.699, 21.21], [6.638, 3.564, 21.538], [8.052, 7.432, 14.394], [2.65, 3.954, 19.927], [8.822, 8.298, 17.93], [10.509, 6.455, 23.165], [4.426, 8.622, 22.755], [7.11, 5.185, 18.05], [8.888, 0.45, 16.205], [4.883, 3.343, 23.6], [5.744, -0.297, 23.246], [8.271, 2.983, 22.584], [9.397, 1.02, 18.242], [3.587, 9.265, 20.962], [3.923, 5.389, 19.366], [7.032, 6.826, 19.307], [9.638, 1.488, 22.462], [10.656, 10.154, 16.761], [0.458, 0.038, 23.073], [7.28, 4.461, 16.077], [6.66, 6.091, 14.91], [7.08, -0.197, 21.62], [10.668, 7.76, 17.102], [1.412, 8.957, 12.512], [3.129, 7.036, 22.981], [1.94, -0.094, 21.552], [7.288, 1.616, 16.928], [1.546, 6.513, 21.774], [6.051, 8.457, 21.352], [0.594, 1.543, 20.933], [0.348, 4.845, 21.027], [1.088, 8.482, 21.888], [6.871, -0.3, 19.386], [0.814, 2.608, 14.391], [5.536, 0.406, 14.35], [1.338, 7.353, 11.348], [2.17, 5.88, 12.285], [6.776, 9.14, 14.479], [10.79, 5.862, 16.693], [4.589, 5.43, 15.271], [2.179, 3.546, 15.342], [4.589, 0.27, 16.391], [6.765, 2.645, 15.138], [9.897, 7.022, 12.1], [9.693, 8.337, 13.756], [7.852, 5.866, 10.763], [1.803, 9.859, 15.62], [6.643, 9.595, 16.38], [0.793, 2.978, 18.117], [0.549, 8.198, 15.087], [2.044, 8.401, 17.334], [8.305, 3.449, 11.587], [3.476, 7.212, 14.543]]}, "run_times": ["melt and quench of 2 cells with the learned potential PET-MAD, 64 runs (164 atoms): 3,296 to 5,388 s each on 4 vCPUs (AMD EPYC).", "r²SCAN relaxation, 126 runs (164 atoms): 92 to 1,962 s each on 16 vCPUs (AMD EPYC, Intel Xeon).", "HSE06 single point, 4 runs (164 atoms): 405 to 858 s each on 16 vCPUs (AMD EPYC, Intel Xeon)."]}